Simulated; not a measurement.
{"series": "Cu as an interstitial at the grain boundaries of TiN (rock salt)", "what_changes": "the boundary", "about": "These values are gathered from the members' own records, and the series may have further members that aren't given here. A pair of members is compared in the methods that have both. The methods disagree on it if two put it in opposite orders, each by more than any stated margin, and it's otherwise too close to tell if one is within that margin. Signs are counted likewise. A percentage is null where the mean size is within the margin. Agreement between methods doesn't show that they're right.", "quantities": [{"quantity": "segregation energy, in eV: the guest's lowest form at the boundary less its lowest in the bulk, so negative where it's bound", "methods_and_checks": ["r²SCAN relaxations, from a learned potential's search, with the other methods as single points on those structures, scaled to their own lattices. They're at 0 K, with one guest in a small periodic cell. A guest is kept to its named sort of site, in the bulk too, though it may prefer another. In our tests on 6 cases in conducting compounds, twice the area moved the lowest segregation energy by 0.03 eV on average (3% of the mean size, and at most 0.05 eV), and the change in the work of separation by 0.02 eV on average (2% of the mean size, and at most 0.03 eV). Harder searches on other potentials found a form over 0.05 eV lower, in the bulk or at the boundary, in 1 of 20 random cases, and on the faces in 1 of 20. The wider cells were of NiAl, RuAl and TiN, the searches were in those, ZrN and TaN, and neither had a silicide or an antisite. An added guest in a conducting compound has many forms. The perfect crystal's energy, from which a segregation energy counts, is corrected to a cell of 432 sites, by r²SCAN's change there, in every method. Too few measurements could be compared to pass or fail our segregation energies in conducting compounds. Against the only one, a loosely measured free energy in NiAl, r²SCAN bound the guest too strongly, by 438% of the measured size."], "members": [{"member": "Σ3 (111)[1-10] symmetric tilt boundary", "r²SCAN": -0.16, "PBEsol": -0.11, "RPBE": -0.12}, {"member": "Σ5 (210)[001] symmetric tilt boundary", "r²SCAN": -6.92, "PBEsol": -6.97, "RPBE": -6.43}, {"member": "Σ5 (310)[001] symmetric tilt boundary", "r²SCAN": -5.65, "PBEsol": -5.84, "RPBE": -5.35}, {"member": "Σ13 (510)[001] symmetric tilt boundary", "r²SCAN": -7.33, "PBEsol": -7.29, "RPBE": -6.74}, {"member": "Σ3 (112)[1-10] symmetric tilt boundary", "r²SCAN": -5.89, "PBEsol": -6.13, "RPBE": -5.64}], "agreement": {"margin": 0.05, "all methods": {"on_each_member's_sign": {"agree": 5, "disagree": 0}, "on_each_pair's_order": {"agree": 10, "disagree": 0}}, "PBEsol against r²SCAN": {"on_each_member's_sign": {"agree": 5, "disagree": 0}, "on_each_pair's_order": {"agree": 10, "disagree": 0}, "mean_difference": -0.078, "mean_absolute_difference_as_percent_of_the_mean_size": 2.2, "mean_absolute_difference_in_changes_between_members_as_percent_of_their_mean_size": 5.2}, "RPBE against r²SCAN": {"on_each_member's_sign": {"agree": 5, "disagree": 0}, "on_each_pair's_order": {"agree": 10, "disagree": 0}, "mean_difference": 0.334, "mean_absolute_difference_as_percent_of_the_mean_size": 6.4, "mean_absolute_difference_in_changes_between_members_as_percent_of_their_mean_size": 8.6}}}, {"quantity": "change in the ideal work of separation, in eV for each guest, when the boundary is parted into two free faces, with the guest in its lowest form on or just under either face", "methods_and_checks": ["r²SCAN relaxations, from a learned potential's search, with the other methods as single points on those structures, scaled to their own lattices. They're at 0 K, with one guest in a small periodic cell. A guest is kept to its named sort of site, in the bulk too, though it may prefer another. In our tests on 6 cases in conducting compounds, twice the area moved the lowest segregation energy by 0.03 eV on average (3% of the mean size, and at most 0.05 eV), and the change in the work of separation by 0.02 eV on average (2% of the mean size, and at most 0.03 eV). Harder searches on other potentials found a form over 0.05 eV lower, in the bulk or at the boundary, in 1 of 20 random cases, and on the faces in 1 of 20. The wider cells were of NiAl, RuAl and TiN, the searches were in those, ZrN and TaN, and neither had a silicide or an antisite. An added guest in a conducting compound has many forms. Too few measurements could be compared to pass or fail our changes to cohesion in conducting compounds. r²SCAN had the right sign for 0 of 2 guests that mechanical tests find to strengthen NiAl's boundaries, or for 2 of 2 with the guest left where the cut finds it. No other compound was checked."], "members": [{"member": "Σ3 (111)[1-10] symmetric tilt boundary", "note": "In r²SCAN, PBEsol and RPBE, on the faces, the cell without the guest is magnetic, and the guest can change its moments. So its faces are metastable, and the value of a guest that disturbs them is unsure by up to about 1.0 eV. ", "r²SCAN": -7.5, "PBEsol": -7.78, "RPBE": -7.17}, {"member": "Σ5 (210)[001] symmetric tilt boundary", "r²SCAN": 0.32, "PBEsol": 0.34, "RPBE": 0.15}, {"member": "Σ5 (310)[001] symmetric tilt boundary", "r²SCAN": -0.88, "PBEsol": -0.76, "RPBE": -0.88}, {"member": "Σ13 (510)[001] symmetric tilt boundary", "r²SCAN": 0.68, "PBEsol": 0.55, "RPBE": 0.4}, {"member": "Σ3 (112)[1-10] symmetric tilt boundary", "r²SCAN": -1.0, "PBEsol": -0.85, "RPBE": -1.07}], "agreement": {"margin": 0.05, "all methods": {"on_each_member's_sign": {"agree": 5, "disagree": 0}, "on_each_pair's_order": {"agree": 10, "disagree": 0}}, "PBEsol against r²SCAN": {"on_each_member's_sign": {"agree": 5, "disagree": 0}, "on_each_pair's_order": {"agree": 10, "disagree": 0}, "mean_difference": -0.024, "mean_absolute_difference_as_percent_of_the_mean_size": 6.7, "mean_absolute_difference_in_changes_between_members_as_percent_of_their_mean_size": 6.3}, "RPBE against r²SCAN": {"on_each_member's_sign": {"agree": 5, "disagree": 0}, "on_each_pair's_order": {"agree": 10, "disagree": 0}, "mean_difference": -0.038, "mean_absolute_difference_as_percent_of_the_mean_size": 8.2, "mean_absolute_difference_in_changes_between_members_as_percent_of_their_mean_size": 7.9}}}]}